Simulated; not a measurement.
{"formula": "KNiUSe3", "space_group": "Cmcm", "property": "band gap", "method": {"name": "HSE06, without phonons or spin–orbit coupling", "program": "dft", "known_error": "We have no test on such magnets, and in our tests on four magnetic dioxides of actinides HSE06 missed the measured gap by 0.3 eV on average."}, "notes": ["HSE06 can open a false gap in a magnetic chalcogenide, pnictide or intermetallic compound of V, Cr, Fe, Co or Ni that is really a metal, or make a real gap far too wide: in one of our tests three times the measured one.", "HSE06 with spin–orbit coupling isn't set up here for magnets.", "Spin–orbit coupling, which is left out, splits a partly filled f shell, and may change this gap markedly.", "Coordinates of k are in the reciprocal axes of the conventional cell.", "The remaining notes are on the crystal's structure and ground state.", "A partly filled 5f shell has several states in r²SCAN, and a calculation can end in one that is up to 0.1 eV per atom above the lowest, with another gap and another ranking of the magnetic orders.", "The ground state's moments on uranium are the spins alone, without the orbital moments that spin–orbit coupling brings. The real moments on uranium, and their order, may be quite different, or they may vanish.", "r²SCAN puts the filled 5f levels of uranium too high and the empty ones too low, which can close a gap, and then makes its magnetic order unreliable.", "Without a U, r²SCAN+rVV10 can turn an insulating sulfide or selenide with moments into a metal, as r²SCAN did GaV₄S₈ in our tests, though most such metals had no gap in HSE06 either.", "r²SCAN+rVV10 can give a metal moments that are too large, or that the real one lacks, and can choose the wrong order."], "caution": "The crystal's structure or ground state is in some doubt; see the notes after the results.", "structure": {"cell": {"a": 4.004, "b": 14.327, "c": 10.598}, "sites": [["K", "4c", 0, 0.2569, 0.25], ["Ni", "4c", 0, 0.532, 0.25], ["U", "4a", 0, 0, 0], ["Se", "4c", 0, 0.9379, 0.25], ["Se", "8f", 0, 0.3698, 0.567]], "relaxed_in": "r²SCAN+rVV10", "starting_structure": "a calculated one from the Open Quantum Materials Database"}, "values": {"band_gap_eV": 1.54, "gap_type": "direct", "valence_top_at": "zone-boundary point k = (0, 1, 0)", "conduction_bottom_at": "zone-boundary point k = (0, 1, 0)", "least_direct_gap_eV": 1.54, "band_gap_with_spin_orbit_eV": null}, "ground_state": {"method": "r²SCAN+rVV10", "program": "dft", "energy_above_hull_meV_per_atom": 0, "band_gap_eV": 0.0, "band_gap_with_spin_orbit_eV": 0.0, "magnetic_order": "ferrimagnetic", "kind_of_order_is_decided_in_this_method": false}, "notes_on_the_results": {"notes": ["Both edges belong to the majority spin.", "The structure was relaxed as a metal's, since r²SCAN+rVV10 leaves it no gap.", "The remaining notes are on the crystal's structure and ground state.", "The magnetic order is undecided, since the lowest states are too close to rank with confidence."]}, "run_times": {"this_property": ["HSE06 single point with band energies (12 atoms, 81 k-points, bands at 11 k-points, spin-polarised): 64 min on 16 vCPUs (Intel Xeon).", "HSE06 single point with band energies (12 atoms, 81 k-points, bands at 11 k-points, spin-polarised): 12 min on 32 vCPUs (Intel Xeon).", "PBEsol+U single point, 2 runs (12 atoms, 10 k-points, spin-polarised): 31 to 91 s each on 4 vCPUs (Intel Xeon).", "PBEsol+U search for the lowest filling of the orbitals (12 atoms, 10 k-points, spin-polarised, light settings): 3.3 min on 4 vCPUs (Intel Xeon).", "Together these used 24 vCPU-hours."]}}